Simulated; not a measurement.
{"formula": "BaMnO3", "space_group": "P6_3mc", "property": "relaxed structure and ground state", "method": {"name": "revPBE", "program": "dft", "in_general": "The crystal is relaxed with density functional theory in a plane-wave PAW code, using revPBE, a GGA functional, with spin. DFT starts from a learned potential's guess (PET-MAD or PET-OMat) where that lies near the starting structure, and from the starting structure too where the guess goes far. A few collinear magnetic orders are tried wherever a moment survives, and the relaxation keeps the starting symmetry unless such an order lowers it. All this is at 0 K, for perfectly ordered crystals, without zero-point energy, spin–orbit coupling, a Hubbard U or long-range dispersion forces."}, "structure": {"cell": {"a": 5.825, "c": 4.891}, "sites": [["Ba", "2b", "1/3", "2/3", 0], ["Mn", "2a", 0, 0, 0.1959], ["O", "6c", 0.1471, 0.8529, 0.4438]], "relaxed_in": "revPBE", "starting_structure": "a calculated one from the Materials Project", "before_relaxation": {"space_group": "P6_3mc", "cell": {"a": 5.721, "c": 4.882}, "sites": [["Ba", "2b", "1/3", "2/3", 0], ["Mn", "2a", 0, 0, 0.2344], ["O", "6c", 0.1477, 0.8523, 0.4842]]}}, "values": {"volume_Å3_per_atom": 14.37, "density_g_per_cm3": 5.55, "formation_energy_eV_per_atom": -2.172, "band_gap_eV": 1.98, "least_direct_gap_eV": 2.21, "magnetic_order": "antiferromagnetic", "net_spin_moment_μB_per_formula_unit": 0.0, "largest_atomic_spin_moment_μB": 2.27}, "measured": ["Measured at an unlisted temperature, in space group P6_3cm: a = 9.847 Å and c = 4.808 Å (Cussen and Battle, Chemistry of Materials 12, 831, 2000; COD 4002229). The relaxed volume is 6.8% larger. The relaxed crystal is more symmetric than the measured one: its cell's shape differs by strains of up to 0.5%, and its atoms are displaced by up to 0.17 Å. The measured crystal has three times as many atoms in its primitive cell."], "notes_on_the_results": {"notes": ["Relaxed BaMnO₃: space group P6_3mc, 10 atoms in the primitive cell, 14.37 Å³ per atom, 5.55 g/cm³", "Neighbours: Ba has 12 O (3 at 2.87, 6 at 2.93 and 3 at 3.31 Å) [BaO₁₂ anticuboctahedron]. Mn has 6 O (3 at 1.92 and 3 at 1.93 Å) [MnO₆ octahedron, angles 84 to 96°]. O has 2 Mn at 1.92 and 1.93 Å (79° apart) and 4 Ba (1 at 2.87, 2 at 2.93 and 1 at 3.31 Å). The shortest Mn–Mn distance is 2.45 Å and Ba–Mn 3.50 Å.", "DFT ends in this structure both from the starting structure and from a learned potential's guess.", "Formation energy: −2.172 eV per atom, from bcc Ba (space group Im-3m), α-Mn (space group I-43m, taken as ferrimagnetic, unlike the real metal) and O₂ molecules.", "Magnetism: antiferromagnetic, with no net moment. Spins are opposed in all of the Mn–Mn pairs at 2.45 Å. The spins form alternating (102) layers, 2.2 Å apart. The moments within atomic spheres, whose radii are about 0.4 of each atom's shortest bond and so grow with it, are Mn ±2.27 μB.", "This is the lowest state found from seven collinear starts. On the structure relaxed from parallel spins, rougher runs with fewer k-points give the states these energies in meV per Mn, by the share of Mn–Mn pairs that are opposed: this order (all at 2.50 Å and 2/3 at 5.83 Å), −177; all at 2.50 Å and none at 5.83 Å, −175; half at 2.50 Å and 2/3 at 5.83 Å, −92; half at 2.50 Å and none at 5.83 Å, −91; parallel, 0. With each relaxed and with the full k-points, this state lies 195 meV per Mn below parallel spins. The list leaves out further states, from −2.2 up.", "Band gap (revPBE): 1.98 eV, indirect. The least direct gap is 2.21 eV. That is in the zone of the magnetic cell, which is twice as large as the crystal's primitive cell and folds its bands."]}, "run_times": {"this_calculation": ["The learned potential PET-OMat, first guess at the structure, which DFT may not use (10 atoms): 10 s on 4 vCPUs (Intel Xeon).", "revPBE single point, 14 runs: from 6 s (10 atoms, 80 k-points, spin-polarised) to 27 s (20 atoms, 90 k-points, spin-polarised, light settings) on 4 vCPUs, summing to 3.0 min.", "revPBE single point, 2 runs (20 atoms, spin-polarised): 12 s (108 k-points, light settings) and 30 s (144 k-points) on 16 vCPUs (AMD EPYC).", "revPBE relaxation, 2 runs (10 atoms, spin-polarised, 7 steps): 12 s (80 k-points) and 17 s (150 k-points) on 4 vCPUs (AMD EPYC).", "revPBE relaxation, 2 runs (20 atoms, spin-polarised): 9 s (32 k-points, 7 steps) and 17 s (36 k-points, 6 steps) on 16 vCPUs (AMD EPYC).", "revPBE single point with band energies, 3 runs (20 atoms, 144 k-points, spin-polarised): from 14 s (bands at 7 k-points) to 1.9 min (bands at 72 k-points) on 16 vCPUs, summing to 2.5 min.", "Together these used 73 vCPU-minutes."]}}